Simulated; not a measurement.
{"formula": "Cs2AgLaI6", "space_group": "P-3m1", "property": "effective masses", "method": {"name": "r²SCAN+rVV10 without spin–orbit coupling or phonons, as the bare bands' conductivity masses, averaged over each edge's carriers at 300 K", "program": "The DFT code and BoltzTraP2 26.3.1", "known_error": "In our tests against HSE06 with spin–orbit coupling, r²SCAN's mean masses were 8% off for the electrons of 12 semiconductors and 13% off for the holes of nine, which were mostly too light."}, "notes": ["A carrier's mass is the harmonic mean over directions.", "The distance to the next band is the least at one k-point, among the states within 0.1 eV of the edge.", "Spin–orbit coupling on its heavy atoms can change the masses markedly.", "Coordinates of k are in the reciprocal axes of the conventional cell.", "The remaining notes are on the crystal's structure and ground state.", "r²SCAN+rVV10 puts Cu's and Ag's filled d levels too high, so such a compound's gap is typically 1 to 2 eV too narrow, and can close."], "caution": "Some of these results are doubtful; see the notes after them.", "values": {"electron_mass_mₑ": 0.84, "electron_masses_by_direction_mₑ": {"in the ab plane": 0.58, "along c": 9.1}, "electron_density_of_states_mass_mₑ": 1.7, "effective_density_of_conduction_states_at_300_K_per_cm3": 5.3e+19, "conduction_bottom_at": "near k = (0, 0, 0.17)", "distance_to_the_next_conduction_band_eV": 0.12, "hole_mass_mₑ": 1.7, "hole_masses_by_direction_mₑ": {"in the ab plane": 1.3, "along c": 4.6}, "hole_density_of_states_mass_mₑ": 6.7, "effective_density_of_valence_states_at_300_K_per_cm3": 4.4e+20, "valence_top_at": "near k = (0.33, 0, 0.33)", "distance_to_the_next_valence_band_eV": 0.0}, "structure": {"cell": {"a": 8.431, "c": 7.103}, "sites": [["Cs", "2d", "1/3", "2/3", 0.2501], ["Ag", "1a", 0, 0, 0], ["La", "1b", 0, 0, 0.5], ["I", "6i", 0.1739, 0.8261, 0.76]], "relaxed_in": "r²SCAN+rVV10", "starting_structure": "a calculated one from the Alexandria database"}, "ground_state": {"method": "r²SCAN+rVV10", "program": "dft", "energy_above_hull_meV_per_atom": 6, "magnetic_order": "none"}, "notes_on_the_results": {"notes": ["HSE06 puts the conduction bottom at Γ, so the electrons' masses may differ from these."]}, "run_times": {"this_property": ["r²SCAN+rVV10 single point with band energies, 3 runs (10 atoms, 36 k-points): from 11 s (bands at 2 k-points) to 21 s (bands at 23 k-points) on 4 vCPUs (Intel Xeon), summing to 50 s.", "r²SCAN+rVV10 single point with band energies, 4 runs (10 atoms, 36 k-points): from 16 s (bands at 154 k-points) to 25 s (bands at 320 k-points) on 16 vCPUs (Intel Xeon), summing to 80 s.", "BoltzTraP2, band interpolation and Boltzmann transport (10 atoms, 9 bands, 415 irreducible k-points): 13 s on 4 vCPUs (AMD EPYC).", "Together these used 26 vCPU-minutes."]}}